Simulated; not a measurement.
{"formula": "CsGdPo2", "space_group": "R-3m", "property": "magnetic ground state among collinear orders", "method": {"name": "r²SCAN+rVV10", "program": "dft", "known_error": "On compounds whose moments are Gd's in our tests, it told rightly whether a magnet has a net moment or is an antiferromagnet in 74 of 88, and gave a net moment to 14 of the 68 antiferromagnets."}, "notes": ["The moments are spins alone, and a site's is that within a sphere whose radius is about 0.4 of its atom's shortest bond.", "The values with spin–orbit coupling rest on a further run, with no atom moved and the spins started along c. All the others leave it out.", "Nearly all the compounds of Po from which the hull is built are copies of like elements' compounds, so a missing competing phase is likelier than usual.", "Without spin–orbit coupling, the gap in r²SCAN+rVV10 of a compound of Pb, Bi or Po can be far wider than the real one, as it is in PbTe and Bi₂Te₃.", "With spin–orbit coupling a gap in r²SCAN+rVV10 is usually too narrow, so it needn't be nearer the real one than the gap without.", "The nearest spins form triangles, whose three spins can't all be opposed. So a non-collinear order, which this search leaves out, may be lower."], "caution": "Some of these results are doubtful; see the notes after them.", "values": {"magnetic_order": "antiferromagnetic", "kind_of_order_is_decided_in_this_method": true, "net_moment_μB_per_formula_unit": 0.0, "site_moments_μB": {"Gd": [7.05, -7.05]}, "with_spin_orbit": {"sizes_of_spin_moments_μB": {"Gd": 7.02}}, "without_it_on_the_same_k_points": {"sizes_of_spin_moments_μB": {"Gd": 7.05}}, "list_of_orders": [{"order": "the ground state's order (spins opposed in 2/3 of the Gd–Gd pairs at 4.64 Å and 1/3 at 9.41 Å)", "energy_meV_per_magnetic_atom": -1.4}, {"order": "spins opposed in 2/3 of the Gd–Gd pairs at 4.64 Å and 2/3 at 9.41 Å", "energy_meV_per_magnetic_atom": -1.4}, {"order": "spins opposed in none of the Gd–Gd pairs at 4.64 Å and all at 9.41 Å", "energy_meV_per_magnetic_atom": -0.2}, {"order": "parallel spins", "energy_meV_per_magnetic_atom": 0}]}, "structure": {"cell": {"a": 4.637, "c": 27.101}, "sites": [["Cs", "3a", 0, 0, 0], ["Gd", "3b", 0, 0, 0.5], ["Po", "6c", 0, 0, 0.2318]], "relaxed_in": "r²SCAN+rVV10", "starting_structure": "a guess, made by putting other elements into another crystal's structure, with its cell estimated from like compounds, by learned potentials and a fit to DFT's volumes"}, "ground_state": {"method": "r²SCAN+rVV10", "program": "dft", "energy_above_hull_meV_per_atom": 0}, "notes_on_the_results": {"notes": ["By their coarse meshes of k-points, the list's energies can be several meV off.", "Spins are opposed in 2/3 of the Gd–Gd pairs at 4.64 Å. The spins form alternating (101) layers, 4.0 Å apart.", "This is the lowest state found from four collinear starts. The list's distances and energies, per Gd, are from rougher runs with fewer k-points, on the structure relaxed from parallel spins. With the two compared states relaxed and with the full k-points, this state lies 1.3 meV per Gd below parallel spins."]}}